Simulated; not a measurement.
{"formula": "HfTi4In5", "space_group": "P4/mmm", "property": "magnetic moments under pressure", "method": {"name": "r²SCAN, from cells of slightly less and more volume with the shape and atoms relaxed, at 0 K", "program": "dft", "known_error": "In our tests of r²SCAN on three strongly magnetic metals, the net moment's fall with pressure was within 12% of the measured one in two of them, but three times too small in YFe₂, and in 29 crystals whose d ln m/d ln V was 1 or more, another meta-GGA found no magnetic order in half, and typically differed by a factor of two in the rest."}, "notes": ["The values leave out spin–orbit coupling."], "caution": "The crystal's structure or ground state is in some doubt; see the notes after the results.", "values": {"log_moment_slope_with_log_volume": 2.86, "hydrostatic_bulk_modulus_GPa": 94.5}, "structure": {"cell": {"a": 3.006, "c": 21.765}, "sites": [["Hf", "1a", 0, 0, 0], ["Ti", "2g", 0, 0, 0.2034], ["Ti", "2g", 0, 0, 0.4013], ["In", "1d", 0.5, 0.5, 0.5], ["In", "2h", 0.5, 0.5, 0.1054], ["In", "2h", 0.5, 0.5, 0.3025]], "relaxed_in": "r²SCAN", "starting_structure": "a calculated one from the Alexandria database"}, "ground_state": {"method": "r²SCAN", "program": "dft", "energy_above_hull_meV_per_atom": 7, "magnetic_order": "antiferromagnetic"}, "notes_on_the_results": {"notes": ["With 2% less and more volume (steps of 0.02 in ln V), and the shape and atoms relaxed, in the same magnetic order, the pressure changes by +1.96 and −1.82 GPa, which is a bulk modulus of 94.5 GPa. Each 1% of volume changes a by 0.31% and c by 0.39%.", "The integral of the spin density's size, which is 0.43 μB per atom, changes by −6.55% when squeezed and by +4.89% when stretched, so d ln m/d ln V is 2.86.", "The remaining notes are on the crystal's structure and ground state.", "Only some starts reach its moments, and DFT often gives such a metal moments that the real one lacks, so this one's may not be real.", "In its magnetic order, a distortion strains the crystal by up to 0.5%, which is averaged out in the structure that is given."]}, "run_times": {"this_property": ["r²SCAN relaxation in a fixed cell, 6 runs (20 atoms, 224 k-points, spin-polarised): from 36 s (1 step) to 78 s (3 steps) on 16 vCPUs (Intel Xeon), summing to 6.8 min."]}}